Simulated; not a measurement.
{"formula": "C10H18O10Sr", "space_group": "P-1", "property": "refractive index and optical absorption", "method": {"name": "r²SCAN+rVV10 by independent particles, moved to HSE06's gap, without excitons, local fields, phonons or spin–orbit coupling", "program": "dft", "known_error": "In our tests on 54 crystals with direct gaps over 1.2 eV, it missed the refractive index measured below the gap by 3% on average, while Abbe numbers were about a quarter too high, and absorption near the edge was often only half the measured."}, "notes": ["Local fields would lower the index and the absorption most for light polarised perpendicular to its layers. In our tests on four layered semiconductors, that index less the one within the layers was 0.2 to 0.6 too high, so a large birefringence may be half the real one, and a small one many times too small or of the wrong sign.", "The onsets share the error of HSE06's gap. In our tests on 19 crystals other than halides to which it gave over 6 eV, HSE06 missed the measured gap, mostly an edge of absorption, by 0.65 eV on average, and was usually too narrow.", "Coordinates of k are in the reciprocal axes of the conventional cell.", "The remaining notes are on the crystal's structure and ground state.", "The gap in r²SCAN+rVV10 is typically 20 to 30% too narrow, by our tests."], "caution": "The crystal's structure or ground state is in some doubt; see the notes after the results.", "values": {"refractive_index_at_long_wavelengths": 1.56, "electronic_permittivity": 2.44, "refractive_index_at_589_nm": 1.57, "refractive_index_at_589_nm_by_polarisation": {"at 34° from c": 1.53, "at 12° from b": 1.57, "nearly perpendicular to the bc plane": 1.61}, "birefringence_at_long_wavelengths": 0.077, "birefringence_at_589_nm": 0.081, "abbe_number": 67, "onset_of_direct_absorption_at_1_per_μm_eV": 6.83, "onset_above_band_gap_eV": 0.37, "onset_of_direct_absorption_at_10_per_μm_eV": 7.57, "direct_absorption_at_589_nm_per_μm": 0, "efficiency_of_an_ideal_solar_cell_0.5_μm_thick_by_direct_absorption_percent": 0.0}, "structure": {"cell": {"a": 6.958, "b": 10.051, "c": 11.041, "alpha": 111.58, "beta": 98.74, "gamma": 96.46}, "sites": [["Sr", "2i", 0.231, 0.0242, 0.4008], ["H", "2i", -0.0149, 0.0775, 0.8971], ["H", "2i", 0.0576, 0.5314, 0.4065], ["H", "2i", 0.0777, 0.5124, 0.8424], ["H", "2i", 0.1085, 0.4982, 0.0682], ["H", "2i", 0.1634, 0.3452, 0.1986], ["H", "2i", 0.1237, 0.869, 0.7763], ["H", "2i", 0.186, 0.0375, 0.1052], ["H", "2i", 0.1712, 0.7068, 0.6653], ["H", "2i", 0.2384, 0.2923, 0.8918], ["H", "2i", 0.2389, 0.2395, 0.695], ["H", "2i", 0.303, 0.6221, 0.4495], ["H", "2i", 0.3263, 0.3815, 0.6109], ["H", "2i", 0.3632, 0.4855, 0.2321], ["H", "2i", 0.3201, 0.8024, 0.9735], ["H", "2i", 0.3617, 0.6454, 0.8497], ["H", "2i", 0.4629, 0.2001, 0.2494], ["H", "2i", 0.4878, 0.9566, 0.8697], ["H", "2i", 0.471, 0.2478, 0.6904], ["C", "2i", 0.0784, 0.53, 0.1684], ["C", "2i", 0.1119, 0.6944, 0.2285], ["C", "2i", 0.2075, 0.5162, 0.3912], ["C", "2i", 0.2112, 0.4632, 0.2438], ["C", "2i", 0.2612, 0.4092, 0.4502], ["C", "2i", 0.234, 0.8227, 0.7206], ["C", "2i", 0.2473, 0.8875, 0.6167], ["C", "2i", 0.3821, 0.2224, 0.0103], ["C", "2i", 0.4194, 0.7619, 0.9051], ["C", "2i", 0.4306, 0.8409, 0.8115], ["O", "2i", 0.0364, 0.2417, 0.7754], ["O", "2i", 0.0876, 0.8995, 0.5527], ["O", "2i", 0.1473, -0.0245, 0.1507], ["O", "2i", 0.2372, 0.133, -0.0018], ["O", "2i", 0.2577, 0.2811, 0.3839], ["O", "2i", 0.2844, 0.7642, 0.2805], ["O", "2i", 0.3071, 0.4654, 0.5822], ["O", "2i", 0.3379, 0.2441, 0.6418], ["O", "2i", 0.3745, 0.3127, 0.9488], ["O", "2i", 0.4125, 0.925, 0.5943]], "relaxed_in": "r²SCAN+rVV10", "starting_structure": "a measured one from the Crystallography Open Database"}, "ground_state": {"method": "r²SCAN+rVV10", "program": "dft", "energy_above_hull_meV_per_atom": 88, "magnetic_order": "none"}, "notes_on_the_results": {"notes": ["Every transition is moved up by 1.39 eV, which makes the least direct gap 6.53 eV, as in HSE06. The band gap in HSE06 is 6.45 eV, and without phonons nothing is absorbed between the two.", "The transition across r²SCAN+rVV10's least direct gap, at the zone-boundary point k = (0, 0.5, −0.5), is forbidden or nearly so: its Kane energy 2|p|²/m is under 0.01 eV. The first transition at that point whose mean Kane energy is 1 eV or more lies 1.64 eV higher.", "Some polarisation reaches 1 per μm at 6.67 eV, and at 6.91 eV all of them do, a spread of 0.24 eV. The first polarisation lies nearly perpendicular to the ac plane and the last at 39° from c, 63° apart. In between, the strongest absorption falls back to 0.84 per μm, at 6.74 eV.", "Up to 14 eV, the mean ε₂, smoothed by 0.1 eV, has peaks of 2.9 at 8.3 eV and 1.9 at 10.6 eV.", "The remaining notes are on the crystal's structure and ground state.", "The crystal's relaxation moved far from the starting structure.", "Its volume ends 10% smaller than in the measured structure from which it began. The calculation leaves out thermal and zero-point expansion."]}, "run_times": {"this_property": ["HSE06 single point with band energies (78 atoms, 12 k-points, bands at 6 k-points): 44 s on 32 vCPUs (AMD EPYC).", "r²SCAN+rVV10 single point with independent-particle optics (78 atoms, 36 k-points, 315 bands, k·p interpolation between the k-points): 85 s on 16 vCPUs (AMD EPYC).", "r²SCAN+rVV10 single point with independent-particle optics (78 atoms, 36 k-points, 1 k-point for the optics, 132 empty bands): 45 s on 16 vCPUs (AMD EPYC).", "Together these used 58 vCPU-minutes."]}}